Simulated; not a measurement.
{"material": "Ti₂AlC on Ge(111)", "family": "metallic compounds on silicon and germanium", "design": {"semiconductor": "Ge", "face": "(111)", "contact": "Ti2AlC"}, "name": "Ti₂AlC on Ge(111)", "semiconductor": "Ge", "semiconductor_face": "(111)", "contact": "Ti2AlC", "contact_structure": "MAX phase", "contact_space_group": "P6_3/mmc", "spin": "none, so any magnetic order is left out", "terminating_element": null, "segregated_element": null, "method": "Periodic cells of alternating semiconductor and contact, each with two interfaces and its own orientation of the contact, which takes the strain. The learned potential PET-MAD chose each cell's endings and arrangement. Our DFT code then relaxed all but the semiconductor's middle in r²SCAN (PAW, 480 eV). A barrier joins r²SCAN's Fermi level to the bulk's HSE06 band edges through the electrostatic potential in that middle, with spin–orbit coupling in the valence edge. It and the interface energy are means of the cell's two interfaces. The interface energy is against the bulk semiconductor and the strained contact, whose strain energy is the learned potential's, at the chemical potentials given, which are in the middle of any range that is left free, and against the pure element for any added atoms. That with no reservoir has each cell at the potentials that favour it least, of those that the two crystals allow. A relaxation has settled once its forces are under 0.12 eV/Å and the next step promises under 0.03 eV, or once they are under 0.35 eV/Å and two steps have gained under 0.03 eV.", "check_against_measurements": {"summary": "This method failed its comparison with measurements on such contacts. Against published barriers of 12 compound contacts on Si and Ge, half of them sputtered nitrides and most with one reading, it was 0.30 eV off (root mean square). The difference between two contacts was 0.36 eV off, which is worse than the 0.26 eV of predicting none, and had the right sign in only 7 of 18 pairs that differ by 0.2 eV or more. Three of the nitrides, including the worst miss, had an amorphous layer at the interface, which the calculation lacks, but it fails without them too. SiGe and interface energies are unchecked. So these values are this method's, and aren't known to be a real contact's.", "properties": {}}, "known_limit": "In the comparison with measurements, six of the seven contacts on Ge whose electron barriers were calculated under 0.35 eV measure 0.49 to 0.60 eV. So a low calculated electron barrier on Ge, or a high one for holes, is probably not a real contact's.", "notes": ["every interface is clean and at 0 K; the search lets the outer 3 to 4 Å of each crystal mix, which for a reactive metal can take up most or all of the contact, as that may be only 11 Å thick", "the search is short and can miss the lowest arrangement, and the barriers have no image lowering or band bending", "the k-mesh is shifted to leave out the zone's centre, so states at a band's very edge aren't sampled; a negative barrier means that the Fermi level lies in the band, and its size is rough", "VASP supplied the band edges' small steps from the k-mesh to the true extrema, and the spin–orbit shift"], "caution": "Some of these results are doubtful; see the notes after them.", "electron_barrier_eV": 0.34, "hole_barrier_eV": 0.31, "hse06_band_gap_eV": 0.65, "interface_energy_J_per_m2": -0.24, "interface_energy_with_no_reservoir_J_per_m2": 1.11, "values_are": "means over the cells", "cells_without_a_result": 0, "barrier_standard_error_eV": 0.25, "barrier_standard_error_is": "from the difference between a cell's two interfaces", "chemical_potentials_against_the_elements_eV": {"Ge": 0.0, "Ti": -0.55, "Al": -1.1, "C": -1.1}, "cells": [{"contact_face": "(0001)", "contact_strains_percent": [0.3, 0.3], "area_angstrom2": 97.6, "formula": "C48Al36Ge107Ti98", "electron_barrier_eV": 0.29, "hole_barrier_eV": 0.36, "interface_energy_J_per_m2": -0.29, "rough_electron_barriers_at_the_semiconductors_upper_and_lower_faces_from_the_field_in_its_middle_eV": [0.35, 0.24], "depth_of_the_deepest_atom_whose_bonding_differs_from_the_bulks_angstrom": 4.1, "k_mesh": [4, 4, 1], "largest_force_eV_per_angstrom": 0.035, "relaxation_settled": true, "thickest_mixed_layer_angstrom": 1.1, "contact_atoms": 182, "contact_atoms_over_3.6_angstrom_from_the_semiconductors": 144, "structure_from_the_learned_potential": {"lattice_angstrom": [[-2.007, 10.427, 0.0], [-8.027, -6.951, 0.0], [-3.364, -5.798, 49.366]], "species": ["Ti", "Ti", "Ti", "Ti", "Ti", "Ti", "Ti", "Ti", "Ti", "Ti", "Ti", "Ti", "C", "C", "C", "C", "C", "C", "C", "C", "C", "C", "C", "C", "Ti", "Ti", "Ti", "Ti", "Ti", "Ti", "Ti", "Ti", "Ti", "Ti", "Ti", "Ti", "Ge", "Ge", "Ge", "Ge", "Ge", "Ge", "Ge", "Ge", "Ge", "Ge", "Ge", "Ti", "Ge", "Ge", "Ge", "Ge", "Ge", "Ge", "Ge", "Ge", "Ge", "Ge", "Ge", "Ge", "Ge", "Ge", "Ge", "Ge", "Ge", "Ge", "Ge", "Ge", "Ge", "Ge", "Ge", "Ge", "Ge", "Ge", "Ge", "Ge", "Ge", "Ge", "Ge", "Ge", "Ge", "Ge", "Ge", "Ge", "Ge", "Ge", "Ge", "Ge", "Ge", "Ge", "Ge", "Ge", "Ge", "Ge", "Ge", "Ge", "Ge", "Ge", "Ge", "Ge", "Ge", "Ge", "Ge", "Ge", "Ge", "Ge", "Ge", "Ge", "Ge", "Ge", "Ge", "Ge", "Ge", "Ge", "Ge", "Ge", "Ge", "Ge", "Ge", "Ge", "Ge", "Ge", "Ge", "Ge", "Ge", "Ge", "Ge", "Ge", "Ge", "Ge", "Ge", "Ge", "Ti", "Ge", "Ge", "Ge", "Ge", "Ge", "Ge", "Ge", "Ge", "Ge", "Ge", "Ge", "Ge", "Ti", "Ti", "Ti", "Ti", "Ti", "Ti", "Ti", "Ti", "Ti", "Ti", "Ti", "Ti", "C", "C", "C", "C", "C", "C", "C", "C", "C", "C", "C", "C", "Ti", "Ti", "Ti", "Ti", "Ti", "Ti", "Ti", "Ti", "Ti", "Ti", "Ti", "Ti", "Al", "Al", "Al", "Al", "Al", "Al", "Al", "Al", "Al", "Al", "Al", "Al", "Ti", "Ti", "Ti", "Ti", "Ti", "Ti", "Ti", "Ti", "Ti", "Ti", "Ti", "Ti", "C", "C", "C", "C", "C", "C", "C", "C", "C", "C", "C", "C", "Ti", "Ti", "Ti", "Ti", "Ti", "Ti", "Ti", "Ti", "Ti", "Ti", "Ti", "Ti", "Al", "Al", "Al", "Al", "Al", "Al", "Al", "Al", "Al", "Al", "Al", "Al", "Ti", "Ti", "Ti", "Ti", "Ti", "Ti", "Ti", "Ti", "Ti", "Ti", "Ti", "Ti", "C", "C", "C", "C", "C", "C", "C", "C", "C", "C", "C", "C", "Ti", "Ti", "Ti", "Ti", "Ti", "Ti", "Ti", "Ti", "Ti", "Ti", "Ti", "Ti", "Al", "Al", "Al", "Al", "Al", "Al", "Al", "Al", "Al", "Al", "Al", "Al"], "cartesian_positions_angstrom": [[-6.026, 1.158, -15.614], [-8.042, 3.492, -15.578], [-4.001, -1.172, -15.569], [-7.044, -1.754, -15.582], [-9.056, 0.569, -15.566], [-3.03, 9.841, -15.542], [-7.019, 6.359, -15.549], [-2.998, 1.733, -15.575], [-8.037, -4.638, -15.55], [-5.022, 4.074, -15.567], [-4.019, 6.948, -15.527], [-2.012, 4.645, -15.544], [-7.701, 1.75, -14.486], [-5.703, -0.591, -14.49], [-4.675, 2.308, -14.48], [-9.721, 4.059, -14.395], [-6.696, -3.495, -14.406], [-2.692, -0.001, -14.395], [-5.671, 7.523, -14.385], [-6.694, 4.622, -14.399], [-2.694, 8.089, -14.378], [-8.695, -1.154, -14.398], [-1.668, 2.902, -14.395], [-3.694, 5.231, -14.379], [-5.351, -2.322, -13.341], [-6.32, 2.857, -13.306], [-7.348, 0.056, -13.307], [-9.375, 2.308, -13.326], [-4.411, 0.554, -13.3], [-4.344, 8.7, -13.194], [-8.375, 5.183, -13.228], [-1.376, 1.179, -13.217], [-3.36, 3.486, -13.325], [-8.337, -2.886, -13.228], [-2.335, 6.352, -13.187], [-5.382, 5.792, -13.187], [-3.468, -0.602, -11.061], [-8.802, -0.147, -11.065], [-6.28, -1.203, -11.237], [-7.922, 2.574, -11.225], [-5.702, 4.197, -11.073], [-5.575, -3.793, -11.059], [-3.805, 2.09, -11.22], [-2.485, 10.242, -11.041], [-8.022, -4.619, -11.188], [-4.035, 6.951, -11.131], [-1.935, 4.025, -11.051], [-6.009, 1.156, -10.378], [-8.096, -6.979, -8.618], [-5.948, -3.529, -8.634], [-8.149, -0.016, -8.669], [-3.922, -0.108, -8.662], [-3.988, -2.374, -7.755], [-5.959, 3.601, -8.669], [-4.01, 6.948, -8.671], [-1.984, 3.558, -8.628], [-6.011, 1.162, -7.822], [-8.05, 4.592, -7.808], [-7.964, -2.323, -7.808], [-2.058, 8.116, -7.758], [-2.019, 1.21, -7.803], [-3.968, 4.677, -7.756], [-8.027, -2.317, -5.325], [-2.007, 8.11, -5.325], [-6.02, 1.158, -5.325], [-8.027, 4.634, -5.325], [-2.007, 1.158, -5.325], [-4.013, 4.634, -5.325], [-4.013, -2.317, -5.325], [-6.02, -1.158, -4.506], [-8.027, 2.317, -4.506], [-4.013, 2.317, -4.506], [-6.02, 5.793, -4.506], [-8.027, -4.634, -4.506], [-2.007, 5.793, -4.506], [-2.007, -1.158, -4.506], [-6.02, -1.158, -2.048], [-8.027, 2.317, -2.048], [-4.013, 2.317, -2.048], [-6.02, 5.793, -2.048], [-8.027, -4.634, -2.048], [-2.007, 5.793, -2.048], [-2.007, -1.158, -2.048], [-4.013, 0.0, -1.229], [-6.02, 3.476, -1.229], [-2.007, 3.476, -1.229], [-4.013, 6.951, -1.229], [-6.02, -3.476, -1.229], [-8.027, 0.0, -1.229], [-2.007, 10.427, -1.229], [-4.013, 0.0, 1.229], [-6.02, 3.476, 1.229], [-2.007, 3.476, 1.229], [-4.013, 6.951, 1.229], [-6.02, -3.476, 1.229], [-8.027, 0.0, 1.229], [0.0, 0.0, 1.229], [-2.007, 1.158, 2.048], [-4.013, 4.634, 2.048], [-8.027, -2.317, 2.048], [-2.007, 8.11, 2.048], [-4.013, -2.317, 2.048], [-6.02, 1.158, 2.048], [-8.027, 4.634, 2.048], [-2.007, 1.158, 4.506], [-4.013, 4.634, 4.506], [-8.027, -2.317, 4.506], [-2.007, 8.11, 4.506], [-4.013, -2.317, 4.506], [-6.02, 1.158, 4.506], [-8.027, 4.634, 4.506], [-8.027, -4.634, 5.325], [-2.007, 5.793, 5.325], [-6.02, -1.158, 5.325], [-8.027, 2.317, 5.325], [-2.007, -1.158, 5.325], [-4.013, 2.317, 5.325], [-6.02, 5.793, 5.325], [-2.0, 5.795, 7.695], [-6.04, 5.834, 7.75], [-7.993, 2.301, 7.749], [-8.068, -4.665, 7.749], [-4.018, 2.305, 7.859], [-6.012, -1.146, 7.868], [-6.057, 3.557, 8.586], [-6.09, -3.54, 8.585], [-9.958, 3.453, 8.581], [-4.012, 0.006, 8.899], [-2.026, -1.163, 7.859], [-4.186, 6.994, 8.877], [-7.91, 0.113, 8.876], [-1.982, 3.312, 8.867], [-2.027, 5.785, 10.083], [-6.431, 3.875, 11.053], [-6.19, -4.004, 11.054], [-9.516, 3.612, 11.05], [-1.499, 2.146, 11.113], [-7.151, 1.134, 11.116], [-5.452, 7.17, 11.111], [-4.4, 1.673, 11.163], [-5.315, -1.154, 11.169], [-2.409, -0.522, 11.158], [-3.708, 4.426, 11.25], [-8.031, -1.927, 11.254], [-2.362, 7.924, 11.248], [-6.681, 5.791, 13.211], [-7.731, 2.87, 13.212], [-7.728, -5.188, 13.211], [-1.713, 4.055, 13.235], [-3.692, 6.388, 13.234], [-8.708, -0.018, 13.236], [-3.691, -1.703, 13.316], [-2.736, 1.151, 13.311], [-4.741, 3.43, 13.322], [-5.686, 0.548, 13.315], [-6.658, -2.328, 13.326], [-2.719, 9.317, 13.32], [-8.05, 4.632, 14.363], [-5.04, 5.212, 14.414], [-2.03, 5.79, 14.389], [-8.052, -3.48, 14.416], [-3.045, 2.897, 14.45], [-5.009, -2.916, 14.455], [-6.074, 2.296, 14.454], [-9.053, 1.734, 14.414], [-4.028, 8.115, 14.45], [-7.045, -0.593, 14.452], [-4.037, -0.002, 14.503], [-1.028, 0.612, 14.451], [-6.398, 4.058, 15.567], [-6.373, -4.078, 15.568], [-3.369, 4.643, 15.572], [-5.359, 6.934, 15.586], [-9.374, 3.487, 15.566], [-1.358, 2.334, 15.585], [-8.395, -1.747, 15.574], [-2.354, 7.522, 15.572], [-7.402, 1.15, 15.587], [-4.385, 1.743, 15.627], [-5.375, -1.176, 15.629], [-2.351, -0.574, 15.626], [-2.678, 9.267, 17.857], [-1.699, 4.064, 17.856], [-2.691, 1.171, 17.867], [-3.694, -1.752, 17.867], [-6.716, 5.784, 17.852], [-3.692, 6.369, 17.856], [-4.715, 3.494, 17.857], [-5.724, 0.58, 17.867], [-6.724, -2.335, 17.858], [-7.708, -5.214, 17.851], [-7.72, 2.904, 17.851], [-8.726, -0.007, 17.856], [-9.386, 3.473, 20.133], [-8.384, -1.741, 20.133], [-1.359, 2.316, 20.132], [-2.361, -0.582, 20.128], [-5.373, 6.946, 20.132], [-2.363, 7.527, 20.133], [-3.367, 4.632, 20.133], [-4.371, 1.737, 20.129], [-5.375, -1.164, 20.128], [-6.377, -4.059, 20.132], [-6.378, 4.052, 20.133], [-7.383, 1.156, 20.132], [-1.025, 0.576, 21.274], [-2.029, 5.788, 21.277], [-3.032, 2.892, 21.274], [-4.036, -0.004, 21.271], [-5.039, -2.901, 21.274], [-4.035, 8.105, 21.274], [-5.039, 5.209, 21.276], [-6.043, 2.313, 21.275], [-7.046, -0.583, 21.274], [-8.049, -3.48, 21.276], [-8.049, 4.63, 21.277], [-9.053, 1.734, 21.276], [-2.699, 9.265, 22.422], [-1.695, 4.051, 22.423], [-2.699, 1.155, 22.42], [-3.702, -1.741, 22.42], [-6.712, 5.789, 22.423], [-3.702, 6.368, 22.423], [-4.705, 3.471, 22.422], [-5.708, 0.575, 22.42], [-6.711, -2.321, 22.422], [-7.715, -5.217, 22.423], [-7.715, 2.892, 22.423], [-8.718, -0.004, 22.423], [-9.391, 3.472, 24.696], [-8.386, -1.743, 24.696], [-1.364, 2.313, 24.696], [-2.367, -0.582, 24.695], [-5.376, 6.948, 24.695], [-2.367, 7.527, 24.695], [-3.369, 4.629, 24.696], [-4.372, 1.733, 24.695], [-5.376, -1.162, 24.694], [-6.38, -4.059, 24.696], [-6.379, 4.051, 24.695], [-7.382, 1.154, 24.695], [-2.704, 9.26, 26.966], [-1.7, 4.046, 26.968], [-2.703, 1.15, 26.968], [-3.707, -1.746, 26.966], [-6.718, 5.784, 26.965], [-3.707, 6.363, 26.966], [-4.71, 3.467, 26.966], [-5.713, 0.571, 26.965], [-6.717, -2.326, 26.966], [-7.721, -5.222, 26.968], [-7.721, 2.888, 26.965], [-8.724, -0.009, 26.965], [-1.031, 0.571, 28.114], [-2.035, 5.784, 28.111], [-3.038, 2.888, 28.114], [-4.041, -0.008, 28.111], [-5.044, -2.904, 28.11], [-4.041, 8.101, 28.111], [-5.045, 5.205, 28.11], [-6.049, 2.309, 28.11], [-7.051, -0.587, 28.11], [-8.054, -3.483, 28.114], [-8.055, 4.626, 28.111], [-9.058, 1.729, 28.11], [-9.39, 3.465, 29.258], [-8.387, -1.743, 29.258], [-1.366, 2.309, 29.262], [-2.369, -0.59, 29.259], [-5.379, 6.943, 29.256], [-2.368, 7.521, 29.256], [-3.375, 4.627, 29.259], [-4.379, 1.73, 29.258], [-5.379, -1.166, 29.256], [-6.38, -4.062, 29.259], [-6.384, 4.046, 29.256], [-7.386, 1.15, 29.255], [-2.696, 9.247, 31.532], [-1.702, 4.072, 31.524], [-2.722, 1.142, 31.523], [-3.719, -1.751, 31.535], [-6.707, 5.781, 31.536], [-3.709, 6.378, 31.535], [-4.728, 3.473, 31.534], [-5.723, 0.57, 31.539], [-6.706, -2.309, 31.534], [-7.699, -5.226, 31.524], [-7.71, 2.885, 31.538], [-8.72, 0.004, 31.538]]}, "structure_relaxed_in_r2scan": {"lattice_angstrom": [[-2.007, 10.427, 0.0], [-8.027, -6.951, 0.0], [-3.355, -5.787, 49.284]], "species": ["Ti", "Ti", "Ti", "Ti", "Ti", "Ti", "Ti", "Ti", "Ti", "Ti", "Ti", "Ti", "C", "C", "C", "C", "C", "C", "C", "C", "C", "C", "C", "C", "Ti", "Ti", "Ti", "Ti", "Ti", "Ti", "Ti", "Ti", "Ti", "Ti", "Ti", "Ti", "Ge", "Ge", "Ge", "Ge", "Ge", "Ge", "Ge", "Ge", "Ge", "Ge", "Ge", "Ti", "Ge", "Ge", "Ge", "Ge", "Ge", "Ge", "Ge", "Ge", "Ge", "Ge", "Ge", "Ge", "Ge", "Ge", "Ge", "Ge", "Ge", "Ge", "Ge", "Ge", "Ge", "Ge", "Ge", "Ge", "Ge", "Ge", "Ge", "Ge", "Ge", "Ge", "Ge", "Ge", "Ge", "Ge", "Ge", "Ge", "Ge", "Ge", "Ge", "Ge", "Ge", "Ge", "Ge", "Ge", "Ge", "Ge", "Ge", "Ge", "Ge", "Ge", "Ge", "Ge", "Ge", "Ge", "Ge", "Ge", "Ge", "Ge", "Ge", "Ge", "Ge", "Ge", "Ge", "Ge", "Ge", "Ge", "Ge", "Ge", "Ge", "Ge", "Ge", "Ge", "Ge", "Ge", "Ge", "Ge", "Ge", "Ge", "Ge", "Ge", "Ge", "Ge", "Ge", "Ge", "Ti", "Ge", "Ge", "Ge", "Ge", "Ge", "Ge", "Ge", "Ge", "Ge", "Ge", "Ge", "Ge", "Ti", "Ti", "Ti", "Ti", "Ti", "Ti", "Ti", "Ti", "Ti", "Ti", "Ti", "Ti", "C", "C", "C", "C", "C", "C", "C", "C", "C", "C", "C", "C", "Ti", "Ti", "Ti", "Ti", "Ti", "Ti", "Ti", "Ti", "Ti", "Ti", "Ti", "Ti", "Al", "Al", "Al", "Al", "Al", "Al", "Al", "Al", "Al", "Al", "Al", "Al", "Ti", "Ti", "Ti", "Ti", "Ti", "Ti", "Ti", "Ti", "Ti", "Ti", "Ti", "Ti", "C", "C", "C", "C", "C", "C", "C", "C", "C", "C", "C", "C", "Ti", "Ti", "Ti", "Ti", "Ti", "Ti", "Ti", "Ti", "Ti", "Ti", "Ti", "Ti", "Al", "Al", "Al", "Al", "Al", "Al", "Al", "Al", "Al", "Al", "Al", "Al", "Ti", "Ti", "Ti", "Ti", "Ti", "Ti", "Ti", "Ti", "Ti", "Ti", "Ti", "Ti", "C", "C", "C", "C", "C", "C", "C", "C", "C", "C", "C", "C", "Ti", "Ti", "Ti", "Ti", "Ti", "Ti", "Ti", "Ti", "Ti", "Ti", "Ti", "Ti", "Al", "Al", "Al", "Al", "Al", "Al", "Al", "Al", "Al", "Al", "Al", "Al"], "cartesian_positions_angstrom": [[-6.03, 1.149, -15.54], [-8.044, 3.479, -15.516], [-3.999, -1.179, -15.503], [-7.046, -1.76, -15.519], [-9.062, 0.555, -15.5], [-3.03, 9.831, -15.477], [-7.025, 6.357, -15.487], [-3.006, 1.725, -15.514], [-8.04, -4.649, -15.497], [-5.03, 4.066, -15.505], [-4.022, 6.942, -15.46], [-2.02, 4.634, -15.486], [-7.714, 1.734, -14.414], [-5.701, -0.599, -14.42], [-4.686, 2.309, -14.41], [-9.726, 4.046, -14.341], [-6.701, -3.502, -14.348], [-2.691, -0.005, -14.331], [-5.678, 7.521, -14.318], [-6.708, 4.62, -14.341], [-2.698, 8.08, -14.308], [-8.706, -1.17, -14.342], [-1.679, 2.898, -14.345], [-3.705, 5.222, -14.318], [-5.357, -2.321, -13.265], [-6.358, 2.854, -13.251], [-7.347, 0.017, -13.253], [-9.372, 2.29, -13.247], [-4.399, 0.575, -13.244], [-4.357, 8.694, -13.14], [-8.393, 5.178, -13.184], [-1.364, 1.182, -13.183], [-3.378, 3.475, -13.252], [-8.35, -2.915, -13.194], [-2.343, 6.34, -13.133], [-5.392, 5.778, -13.145], [-3.645, -0.755, -11.07], [-8.856, 0.077, -11.079], [-6.334, -1.217, -11.188], [-7.915, 2.64, -11.173], [-5.552, 4.157, -11.077], [-5.526, -3.807, -11.044], [-3.771, 2.051, -11.164], [-2.49, 10.234, -11.026], [-8.033, -4.596, -11.126], [-4.022, 6.921, -11.082], [-1.997, 4.128, -11.053], [-6.013, 1.147, -10.388], [-8.1, -6.971, -8.603], [-5.958, -3.516, -8.622], [-8.142, -0.008, -8.682], [-3.933, -0.084, -8.678], [-3.996, -2.348, -7.748], [-5.981, 3.586, -8.677], [-4.018, 6.952, -8.62], [-1.997, 3.563, -8.634], [-6.013, 1.161, -7.813], [-8.054, 4.598, -7.804], [-7.974, -2.316, -7.81], [-2.044, 8.119, -7.751], [-2.029, 1.216, -7.802], [-3.988, 4.664, -7.747], [-8.027, -2.317, -5.325], [-2.007, 8.11, -5.325], [-6.02, 1.158, -5.325], [-8.027, 4.634, -5.325], [-2.007, 1.158, -5.325], [-4.013, 4.634, -5.325], [-4.013, -2.317, -5.325], [-6.02, -1.158, -4.506], [-8.027, 2.317, -4.506], [-4.013, 2.317, -4.506], [-6.02, 5.793, -4.506], [-8.027, -4.634, -4.506], [-2.007, 5.793, -4.506], [-2.007, -1.158, -4.506], [-6.02, -1.158, -2.048], [-8.027, 2.317, -2.048], [-4.013, 2.317, -2.048], [-6.02, 5.793, -2.048], [-8.027, -4.634, -2.048], [-2.007, 5.793, -2.048], [-2.007, -1.158, -2.048], [-4.013, 0.0, -1.229], [-6.02, 3.476, -1.229], [-2.007, 3.476, -1.229], [-4.013, 6.951, -1.229], [-6.02, -3.476, -1.229], [-8.027, 0.0, -1.229], [-2.007, 10.427, -1.229], [-4.013, 0.0, 1.229], [-6.02, 3.476, 1.229], [-2.007, 3.476, 1.229], [-4.013, 6.951, 1.229], [-6.02, -3.476, 1.229], [-8.027, 0.0, 1.229], [0.0, 0.0, 1.229], [-2.007, 1.158, 2.048], [-4.013, 4.634, 2.048], [-8.027, -2.317, 2.048], [-2.007, 8.11, 2.048], [-4.013, -2.317, 2.048], [-6.02, 1.158, 2.048], [-8.027, 4.634, 2.048], [-2.007, 1.158, 4.506], [-4.013, 4.634, 4.506], [-8.027, -2.317, 4.506], [-2.007, 8.11, 4.506], [-4.013, -2.317, 4.506], [-6.02, 1.158, 4.506], [-8.027, 4.634, 4.506], [-8.027, -4.634, 5.325], [-2.007, 5.793, 5.325], [-6.02, -1.158, 5.325], [-8.027, 2.317, 5.325], [-2.007, -1.158, 5.325], [-4.013, 2.317, 5.325], [-6.02, 5.793, 5.325], [-2.01, 5.81, 7.766], [-6.057, 5.786, 7.752], [-8.021, 2.326, 7.762], [-8.011, -4.653, 7.752], [-4.043, 2.265, 7.84], [-5.972, -1.149, 7.842], [-6.047, 3.515, 8.637], [-6.045, -3.507, 8.628], [-9.994, 3.466, 8.615], [-4.0, -0.01, 8.86], [-2.035, -1.117, 7.813], [-4.179, 7.019, 8.725], [-7.872, 0.104, 8.81], [-1.984, 3.299, 8.731], [-2.043, 5.771, 10.211], [-6.394, 3.844, 11.094], [-6.112, -3.866, 11.088], [-9.714, 3.589, 11.084], [-1.663, 2.54, 11.109], [-7.278, 0.902, 11.143], [-4.98, 7.171, 11.106], [-4.383, 1.677, 11.168], [-5.335, -1.131, 11.179], [-2.496, -0.536, 11.15], [-3.8, 4.514, 11.308], [-8.088, -2.07, 11.304], [-2.133, 7.936, 11.305], [-6.677, 5.793, 13.196], [-7.73, 2.852, 13.203], [-7.749, -5.182, 13.195], [-1.737, 4.081, 13.288], [-3.662, 6.382, 13.288], [-8.706, -0.053, 13.289], [-3.693, -1.715, 13.295], [-2.74, 1.161, 13.297], [-4.751, 3.429, 13.348], [-5.696, 0.548, 13.321], [-6.662, -2.322, 13.341], [-2.73, 9.306, 13.325], [-8.054, 4.631, 14.315], [-5.042, 5.214, 14.424], [-2.029, 5.791, 14.453], [-8.056, -3.479, 14.424], [-3.056, 2.894, 14.459], [-5.008, -2.923, 14.436], [-6.085, 2.294, 14.447], [-9.057, 1.732, 14.418], [-4.028, 8.116, 14.457], [-7.039, -0.599, 14.474], [-4.035, -0.004, 14.473], [-1.028, 0.613, 14.422], [-6.409, 4.06, 15.55], [-6.368, -4.09, 15.544], [-3.38, 4.634, 15.588], [-5.361, 6.936, 15.573], [-9.37, 3.494, 15.538], [-1.357, 2.325, 15.571], [-8.379, -1.758, 15.594], [-2.352, 7.534, 15.584], [-7.398, 1.15, 15.584], [-4.383, 1.729, 15.617], [-5.356, -1.179, 15.617], [-2.357, -0.571, 15.605], [-2.663, 9.279, 17.84], [-1.692, 4.042, 17.849], [-2.693, 1.164, 17.85], [-3.674, -1.752, 17.849], [-6.718, 5.782, 17.832], [-3.692, 6.368, 17.848], [-4.723, 3.483, 17.844], [-5.716, 0.565, 17.853], [-6.702, -2.352, 17.844], [-7.701, -5.228, 17.83], [-7.709, 2.9, 17.832], [-8.713, -0.012, 17.852], [-9.386, 3.472, 20.119], [-8.383, -1.745, 20.117], [-1.359, 2.312, 20.118], [-2.361, -0.584, 20.116], [-5.374, 6.944, 20.118], [-2.363, 7.526, 20.118], [-3.368, 4.628, 20.118], [-4.372, 1.734, 20.116], [-5.373, -1.165, 20.116], [-6.377, -4.062, 20.12], [-6.379, 4.05, 20.119], [-7.382, 1.154, 20.117], [-1.026, 0.574, 21.262], [-2.029, 5.787, 21.262], [-3.032, 2.89, 21.261], [-4.036, -0.006, 21.259], [-5.039, -2.902, 21.262], [-4.036, 8.104, 21.261], [-5.04, 5.207, 21.262], [-6.043, 2.312, 21.262], [-7.046, -0.585, 21.261], [-8.049, -3.481, 21.263], [-8.049, 4.629, 21.265], [-9.053, 1.733, 21.263], [-2.698, 9.262, 22.408], [-1.695, 4.049, 22.408], [-2.699, 1.153, 22.407], [-3.701, -1.743, 22.407], [-6.71, 5.787, 22.409], [-3.701, 6.366, 22.408], [-4.704, 3.47, 22.408], [-5.707, 0.573, 22.407], [-6.71, -2.322, 22.408], [-7.715, -5.219, 22.41], [-7.714, 2.89, 22.409], [-8.717, -0.006, 22.408], [-9.392, 3.471, 24.682], [-8.387, -1.744, 24.682], [-1.365, 2.312, 24.682], [-2.368, -0.583, 24.682], [-5.377, 6.948, 24.682], [-2.368, 7.527, 24.682], [-3.371, 4.63, 24.681], [-4.373, 1.734, 24.681], [-5.377, -1.164, 24.681], [-6.381, -4.059, 24.682], [-6.379, 4.05, 24.682], [-7.383, 1.154, 24.681], [-2.698, 9.263, 26.956], [-1.694, 4.048, 26.957], [-2.697, 1.153, 26.958], [-3.701, -1.743, 26.956], [-6.711, 5.788, 26.956], [-3.701, 6.366, 26.956], [-4.703, 3.47, 26.955], [-5.707, 0.574, 26.954], [-6.711, -2.324, 26.956], [-7.716, -5.218, 26.957], [-7.714, 2.89, 26.955], [-8.718, -0.006, 26.955], [-1.026, 0.573, 28.105], [-2.029, 5.786, 28.101], [-3.032, 2.891, 28.104], [-4.036, -0.005, 28.102], [-5.039, -2.901, 28.102], [-4.036, 8.104, 28.103], [-5.04, 5.208, 28.101], [-6.043, 2.311, 28.1], [-7.046, -0.585, 28.1], [-8.049, -3.481, 28.104], [-8.05, 4.629, 28.101], [-9.052, 1.732, 28.101], [-9.386, 3.469, 29.246], [-8.383, -1.741, 29.246], [-1.36, 2.311, 29.25], [-2.364, -0.587, 29.248], [-5.374, 6.945, 29.246], [-2.363, 7.524, 29.244], [-3.368, 4.629, 29.247], [-4.372, 1.732, 29.246], [-5.375, -1.162, 29.245], [-6.375, -4.06, 29.247], [-6.377, 4.048, 29.244], [-7.38, 1.153, 29.245], [-2.683, 9.253, 31.519], [-1.691, 4.069, 31.51], [-2.709, 1.145, 31.512], [-3.722, -1.753, 31.519], [-6.69, 5.77, 31.524], [-3.694, 6.382, 31.52], [-4.712, 3.467, 31.522], [-5.719, 0.569, 31.525], [-6.702, -2.32, 31.52], [-7.689, -5.227, 31.513], [-7.697, 2.877, 31.526], [-8.702, 0.006, 31.525]]}}, {"contact_face": "(0001)", "contact_strains_percent": [-0.7, -0.7], "area_angstrom2": 55.8, "formula": "C28Al21Ge61Ti58", "electron_barrier_eV": 0.38, "hole_barrier_eV": 0.27, "interface_energy_J_per_m2": -0.19, "rough_electron_barriers_at_the_semiconductors_upper_and_lower_faces_from_the_field_in_its_middle_eV": [-0.12, 0.89], "depth_of_the_deepest_atom_whose_bonding_differs_from_the_bulks_angstrom": 4.2, "k_mesh": [4, 4, 1], "largest_force_eV_per_angstrom": 0.105, "relaxation_settled": true, "thickest_mixed_layer_angstrom": 1.1, "contact_atoms": 107, "contact_atoms_over_3.6_angstrom_from_the_semiconductors": 87, "structure_from_the_learned_potential": {"lattice_angstrom": [[8.027, 0.0, 0.0], [-4.013, 6.951, 0.0], [0.645, 2.895, 49.403]], "species": ["Ti", "Ti", "Ti", "Ti", "Ti", "Ti", "Ti", "C", "C", "C", "C", "C", "C", "C", "Ti", "Ti", "Ti", "Ti", "Ti", "Ti", "Ti", "Ge", "Ge", "Ge", "Ge", "Ge", "Ge", "Ge", "Ge", "Ge", "Ge", "Ge", "Ge", "Ge", "Ge", "Ge", "Ge", "Ge", "Ge", "Ge", "Ge", "Ge", "Ge", "Ge", "Ge", "Ge", "Ge", "Ge", "Ge", "Ge", "Ge", "Ge", "Ge", "Ge", "Ge", "Ge", "Ge", "Ge", "Ge", "Ge", "Ge", "Ge", "Ge", "Ge", "Ge", "Ge", "Ge", "Ge", "Ge", "Ge", "Ge", "Ge", "Ge", "Ge", "Ge", "Ge", "Ti", "Ti", "Ge", "Ge", "Ge", "Ge", "Ge", "Ge", "Ti", "Ti", "Ti", "Ti", "Ti", "Ti", "Ti", "C", "C", "C", "C", "C", "C", "C", "Ti", "Ti", "Ti", "Ti", "Ti", "Ti", "Ti", "Al", "Al", "Al", "Al", "Al", "Al", "Al", "Ti", "Ti", "Ti", "Ti", "Ti", "Ti", "Ti", "C", "C", "C", "C", "C", "C", "C", "Ti", "Ti", "Ti", "Ti", "Ti", "Ti", "Ti", "Al", "Al", "Al", "Al", "Al", "Al", "Al", "Ti", "Ti", "Ti", "Ti", "Ti", "Ti", "Ti", "C", "C", "C", "C", "C", "C", "C", "Ti", "Ti", "Ti", "Ti", "Ti", "Ti", "Ti", "Al", "Al", "Al", "Al", "Al", "Al", "Al"], "cartesian_positions_angstrom": [[6.027, 1.155, -15.548], [1.438, 5.12, -15.516], [3.729, 3.148, -15.516], [4.318, 6.116, -15.512], [-1.427, 4.145, -15.511], [3.153, 0.155, -15.512], [0.876, 2.15, -15.517], [2.594, 6.444, -14.378], [4.301, 1.483, -14.378], [-0.85, 2.487, -14.379], [4.885, 4.471, -14.337], [-0.286, 5.457, -14.337], [1.446, 0.485, -14.339], [2.015, 3.472, -14.342], [5.447, 2.786, -13.222], [0.893, 6.787, -13.223], [-0.297, 0.844, -13.225], [3.167, 4.791, -13.16], [0.298, 3.811, -13.161], [2.58, 1.816, -13.164], [-1.998, 5.792, -13.114], [6.024, 1.158, -11.116], [3.709, 3.017, -11.031], [0.751, 2.224, -11.032], [1.557, 5.183, -11.027], [4.194, 6.338, -11.012], [3.383, 0.169, -11.015], [-1.558, 3.945, -11.015], [2.018, 3.482, -8.931], [6.024, 1.16, -7.951], [-3.969, 6.837, -8.574], [3.897, 0.027, -8.58], [-1.917, 3.567, -8.579], [4.0, 4.554, -7.759], [1.951, 1.224, -7.761], [0.089, 4.657, -7.762], [2.007, 1.158, -5.325], [0.0, 4.634, -5.325], [6.02, 1.158, -5.325], [4.013, 4.634, -5.325], [4.013, 2.317, -4.506], [2.007, 5.793, -4.506], [0.0, 2.317, -4.506], [-2.007, 5.793, -4.506], [4.013, 2.317, -2.048], [2.007, 5.793, -2.048], [0.0, 2.317, -2.048], [-2.007, 5.793, -2.048], [-2.007, 3.476, -1.229], [-4.013, 6.951, -1.229], [2.007, 3.476, -1.229], [0.0, 6.951, -1.229], [6.02, 3.476, 1.229], [4.013, 6.951, 1.229], [2.007, 3.476, 1.229], [0.0, 6.951, 1.229], [0.0, 4.634, 2.048], [2.007, 1.158, 2.048], [4.013, 4.634, 2.048], [6.02, 1.158, 2.048], [0.0, 4.634, 4.506], [2.007, 1.158, 4.506], [4.013, 4.634, 4.506], [6.02, 1.158, 4.506], [2.007, 5.793, 5.325], [4.013, 2.317, 5.325], [-2.007, 5.793, 5.325], [0.0, 2.317, 5.325], [-2.094, 5.782, 7.756], [-0.044, 2.233, 7.774], [2.001, 5.786, 7.764], [3.994, 2.317, 7.826], [-1.915, 3.525, 8.684], [-0.085, 6.886, 8.615], [1.911, 3.447, 8.643], [-3.922, 6.98, 8.891], [2.16, 5.849, 10.348], [4.168, 2.46, 10.502], [1.303, 0.84, 10.993], [-1.114, 3.964, 11.041], [-0.348, 6.72, 11.103], [4.523, 5.032, 11.149], [1.837, 3.401, 11.2], [6.289, 1.252, 11.273], [-1.914, 5.729, 13.201], [2.662, 1.722, 13.228], [5.53, 2.779, 13.242], [-0.205, 0.698, 13.269], [0.988, 6.749, 13.281], [0.349, 3.736, 13.296], [3.189, 4.668, 13.306], [-0.201, 5.392, 14.41], [-0.778, 2.388, 14.414], [4.393, 1.42, 14.414], [1.528, 0.403, 14.429], [4.952, 4.4, 14.434], [2.672, 6.358, 14.443], [2.072, 3.363, 14.467], [3.246, 0.081, 15.574], [-1.355, 4.057, 15.577], [0.937, 2.052, 15.584], [3.812, 3.054, 15.582], [4.394, 6.034, 15.586], [1.509, 5.046, 15.596], [6.107, 1.081, 15.592], [3.237, 4.716, 17.868], [-1.916, 5.712, 17.863], [-0.204, 0.744, 17.87], [5.533, 2.735, 17.864], [0.942, 6.709, 17.866], [2.667, 1.733, 17.865], [0.364, 3.724, 17.866], [3.811, 3.06, 20.148], [-1.35, 4.054, 20.148], [4.385, 6.04, 20.148], [6.104, 1.075, 20.148], [1.517, 5.047, 20.147], [3.238, 0.082, 20.149], [0.944, 2.068, 20.148], [4.958, 4.384, 21.3], [-0.202, 5.377, 21.301], [1.518, 0.412, 21.301], [-0.775, 2.398, 21.3], [2.665, 6.37, 21.3], [4.385, 1.405, 21.301], [2.091, 3.391, 21.3], [3.237, 4.716, 22.457], [-1.923, 5.708, 22.457], [-0.203, 0.743, 22.457], [5.53, 2.729, 22.457], [0.944, 6.701, 22.457], [2.664, 1.736, 22.457], [0.37, 3.722, 22.457], [3.81, 3.061, 24.738], [-1.35, 4.053, 24.738], [4.383, 6.04, 24.738], [6.103, 1.074, 24.738], [1.516, 5.046, 24.738], [3.236, 0.081, 24.738], [0.943, 2.068, 24.738], [3.233, 4.71, 27.018], [-1.927, 5.702, 27.018], [-0.207, 0.738, 27.018], [5.526, 2.724, 27.018], [0.94, 6.695, 27.018], [2.66, 1.73, 27.017], [0.366, 3.717, 27.018], [4.953, 4.379, 28.172], [-0.207, 5.372, 28.172], [1.513, 0.407, 28.17], [-0.78, 2.393, 28.172], [2.66, 6.365, 28.17], [4.38, 1.4, 28.17], [2.086, 3.386, 28.17], [3.806, 3.055, 29.326], [-1.353, 4.048, 29.33], [4.38, 6.035, 29.326], [6.1, 1.069, 29.326], [1.514, 5.041, 29.327], [3.233, 0.077, 29.326], [0.94, 2.062, 29.326], [3.234, 4.714, 31.611], [-1.93, 5.718, 31.608], [-0.206, 0.743, 31.611], [5.519, 2.721, 31.608], [0.939, 6.701, 31.611], [2.66, 1.735, 31.61], [0.376, 3.719, 31.608]]}, "structure_relaxed_in_r2scan": {"lattice_angstrom": [[8.027, 0.0, 0.0], [-4.013, 6.951, 0.0], [0.699, 2.855, 49.446]], "species": ["Ti", "Ti", "Ti", "Ti", "Ti", "Ti", "Ti", "C", "C", "C", "C", "C", "C", "C", "Ti", "Ti", "Ti", "Ti", "Ti", "Ti", "Ti", "Ge", "Ge", "Ge", "Ge", "Ge", "Ge", "Ge", "Ge", "Ge", "Ge", "Ge", "Ge", "Ge", "Ge", "Ge", "Ge", "Ge", "Ge", "Ge", "Ge", "Ge", "Ge", "Ge", "Ge", "Ge", "Ge", "Ge", "Ge", "Ge", "Ge", "Ge", "Ge", "Ge", "Ge", "Ge", "Ge", "Ge", "Ge", "Ge", "Ge", "Ge", "Ge", "Ge", "Ge", "Ge", "Ge", "Ge", "Ge", "Ge", "Ge", "Ge", "Ge", "Ge", "Ge", "Ge", "Ti", "Ti", "Ge", "Ge", "Ge", "Ge", "Ge", "Ge", "Ti", "Ti", "Ti", "Ti", "Ti", "Ti", "Ti", "C", "C", "C", "C", "C", "C", "C", "Ti", "Ti", "Ti", "Ti", "Ti", "Ti", "Ti", "Al", "Al", "Al", "Al", "Al", "Al", "Al", "Ti", "Ti", "Ti", "Ti", "Ti", "Ti", "Ti", "C", "C", "C", "C", "C", "C", "C", "Ti", "Ti", "Ti", "Ti", "Ti", "Ti", "Ti", "Al", "Al", "Al", "Al", "Al", "Al", "Al", "Ti", "Ti", "Ti", "Ti", "Ti", "Ti", "Ti", "C", "C", "C", "C", "C", "C", "C", "Ti", "Ti", "Ti", "Ti", "Ti", "Ti", "Ti", "Al", "Al", "Al", "Al", "Al", "Al", "Al"], "cartesian_positions_angstrom": [[5.968, 1.16, -15.583], [1.383, 5.122, -15.551], [3.672, 3.155, -15.549], [4.266, 6.117, -15.536], [-1.488, 4.151, -15.534], [3.09, 0.162, -15.547], [0.823, 2.153, -15.548], [2.536, 6.454, -14.413], [4.24, 1.493, -14.416], [-0.916, 2.492, -14.416], [4.827, 4.479, -14.357], [-0.348, 5.461, -14.377], [1.385, 0.49, -14.368], [1.958, 3.48, -14.379], [5.383, 2.792, -13.271], [0.822, 6.797, -13.296], [-0.354, 0.85, -13.277], [3.106, 4.807, -13.209], [0.241, 3.812, -13.221], [2.519, 1.826, -13.215], [-2.052, 5.798, -13.157], [5.988, 1.133, -11.195], [3.595, 2.974, -11.048], [0.741, 2.256, -11.059], [1.499, 5.166, -11.067], [4.179, 6.389, -11.053], [3.392, 0.177, -11.054], [-1.538, 3.919, -11.061], [2.05, 3.448, -8.828], [6.035, 1.157, -7.924], [-3.967, 6.855, -8.601], [3.927, 0.01, -8.596], [-1.906, 3.552, -8.606], [4.018, 4.57, -7.771], [1.971, 1.19, -7.764], [0.094, 4.643, -7.768], [2.007, 1.158, -5.325], [0.0, 4.634, -5.325], [6.02, 1.158, -5.325], [4.013, 4.634, -5.325], [4.013, 2.317, -4.506], [2.007, 5.793, -4.506], [0.0, 2.317, -4.506], [-2.007, 5.793, -4.506], [4.013, 2.317, -2.048], [2.007, 5.793, -2.048], [0.0, 2.317, -2.048], [-2.007, 5.793, -2.048], [-2.007, 3.476, -1.229], [-4.013, 6.951, -1.229], [2.007, 3.476, -1.229], [0.0, 6.951, -1.229], [6.02, 3.476, 1.229], [4.013, 6.951, 1.229], [2.007, 3.476, 1.229], [0.0, 6.951, 1.229], [0.0, 4.634, 2.048], [2.007, 1.158, 2.048], [4.013, 4.634, 2.048], [6.02, 1.158, 2.048], [0.0, 4.634, 4.506], [2.007, 1.158, 4.506], [4.013, 4.634, 4.506], [6.02, 1.158, 4.506], [2.007, 5.793, 5.325], [4.013, 2.317, 5.325], [-2.007, 5.793, 5.325], [0.0, 2.317, 5.325], [-2.057, 5.896, 7.775], [-0.009, 2.312, 7.777], [2.077, 5.906, 7.725], [4.045, 2.418, 7.833], [-1.863, 3.632, 8.695], [-0.034, 6.979, 8.636], [1.94, 3.566, 8.605], [-3.864, 7.108, 8.953], [2.215, 5.867, 10.253], [4.104, 2.622, 10.537], [1.162, 1.158, 11.063], [-1.385, 3.908, 11.125], [-0.329, 6.886, 11.118], [4.484, 5.278, 11.183], [1.781, 3.576, 11.214], [6.158, 1.186, 11.304], [-1.923, 5.632, 13.22], [2.663, 1.651, 13.232], [5.488, 2.666, 13.282], [-0.242, 0.59, 13.26], [0.962, 6.627, 13.3], [0.299, 3.602, 13.279], [3.188, 4.582, 13.305], [-0.217, 5.28, 14.401], [-0.806, 2.283, 14.434], [4.368, 1.308, 14.433], [1.514, 0.314, 14.408], [4.936, 4.304, 14.436], [2.643, 6.255, 14.451], [2.053, 3.271, 14.445], [3.217, -0.019, 15.579], [-1.371, 3.965, 15.581], [0.924, 1.953, 15.568], [3.789, 2.961, 15.592], [4.382, 5.951, 15.58], [1.486, 4.936, 15.588], [6.088, 0.984, 15.596], [3.227, 4.648, 17.863], [-1.926, 5.643, 17.861], [-0.208, 0.669, 17.865], [5.514, 2.666, 17.861], [0.918, 6.634, 17.864], [2.649, 1.658, 17.86], [0.356, 3.645, 17.862], [3.794, 3.002, 20.15], [-1.365, 3.996, 20.15], [4.369, 5.98, 20.153], [6.088, 1.016, 20.149], [1.501, 4.987, 20.151], [3.221, 0.023, 20.151], [0.929, 2.008, 20.152], [4.943, 4.326, 21.301], [-0.217, 5.32, 21.302], [1.504, 0.354, 21.303], [-0.79, 2.34, 21.299], [2.649, 6.313, 21.299], [4.37, 1.348, 21.302], [2.077, 3.334, 21.301], [3.225, 4.659, 22.453], [-1.934, 5.65, 22.454], [-0.216, 0.686, 22.454], [5.52, 2.671, 22.452], [0.932, 6.643, 22.453], [2.652, 1.68, 22.454], [0.358, 3.664, 22.454], [3.794, 3.01, 24.739], [-1.365, 4.001, 24.739], [4.365, 5.988, 24.74], [6.087, 1.021, 24.739], [1.5, 4.992, 24.74], [3.22, 0.029, 24.74], [0.926, 2.016, 24.74], [3.229, 4.674, 27.026], [-1.933, 5.667, 27.027], [-0.212, 0.702, 27.027], [5.521, 2.69, 27.027], [0.934, 6.661, 27.027], [2.654, 1.696, 27.026], [0.361, 3.682, 27.028], [4.947, 4.346, 28.18], [-0.214, 5.339, 28.18], [1.506, 0.374, 28.178], [-0.787, 2.36, 28.18], [2.653, 6.332, 28.177], [4.373, 1.367, 28.179], [2.079, 3.353, 28.178], [3.797, 3.025, 29.329], [-1.362, 4.017, 29.331], [4.371, 6.005, 29.33], [6.091, 1.037, 29.328], [1.506, 5.01, 29.329], [3.224, 0.046, 29.328], [0.932, 2.03, 29.329], [3.238, 4.695, 31.62], [-1.932, 5.692, 31.615], [-0.209, 0.715, 31.62], [5.517, 2.69, 31.613], [0.935, 6.661, 31.622], [2.655, 1.711, 31.62], [0.385, 3.683, 31.618]]}}], "notes_on_the_results": {"notes": ["at electron barriers under 0.28 eV the Fermi level is inside r²SCAN's own conduction band, whose electrons may hold the barrier up", "at hole barriers under 0.02 eV the Fermi level is inside r²SCAN's own valence band, whose holes may hold the barrier up", "a negative interface energy may mean that the two crystals gain by reacting, or may come from where a free chemical potential was put in its range. The barrier is that of the arrangements found, and another search could give a different one", "the search could add or remove atoms at the chemical potentials given, as if from a reservoir, and the interface energy includes what that gained; had the two crystals been their only source, with pure elements left over, the same cells would give 1.11 J/m², or less if those elements reacted in turn"]}, "run_times": ["structure search with the learned potential PET-MAD, 2 runs (168 to 289 atoms): 904 to 1,432 s each on 16 vCPUs (AMD EPYC).", "r²SCAN relaxation in our DFT code (289 atoms): 679 s on 60 vCPUs (Intel Xeon).", "r²SCAN single point in our DFT code (289 atoms): 4,027 s on 60 vCPUs (Intel Xeon).", "r²SCAN relaxation in our DFT code (168 atoms): 373 s on 16 vCPUs (AMD EPYC).", "r²SCAN single point in our DFT code (168 atoms): 334 s on 16 vCPUs (AMD EPYC)."]}